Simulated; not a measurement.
{"formula": "BaYB12", "space_group": "P4/mmm", "property": "plasma frequency and Fermi velocity", "method": {"name": "r²SCAN", "program": "The DFT code and BoltzTraP2 26.3.1", "known_error": "In our tests on 28 metals, its plasma frequencies missed the measured ones by 13% in the median and were mostly too high, most of all in the magnets Fe and FeSn, at 1.7 and 2.6 times the measured."}, "notes": ["BoltzTraP2 interpolated the bands from 354 irreducible k-points. The sums over the Fermi surface are at 300 K, without spin–orbit coupling. The plasma frequency is Drude's, unscreened. All electrons are taken to have one mean free path λ, which isn't calculated. Correlations that make electrons heavier are left out."], "values": {"plasma_frequency_eV": 4.01, "rms_fermi_velocity_1e5_m_per_s": 9.36, "resistivity_times_mean_free_path_1e-16_ohm_m2": 29.0, "lowest_plasma_frequency_eV": 3.25, "highest_plasma_frequency_eV": 4.34, "resistivity_times_mean_free_path_along_best_axis_1e-16_ohm_m2": 24.9, "resistivity_times_mean_free_path_along_worst_axis_1e-16_ohm_m2": 43.1}, "structure": {"cell": {"a": 4.171, "c": 8.353}, "sites": [["Ba", "1a", 0, 0, 0], ["Y", "1b", 0, 0, 0.5], ["B", "2h", 0.5, 0.5, 0.1048], ["B", "2h", 0.5, 0.5, 0.4023], ["B", "8t", 0.2015, 0.5, 0.2564]], "relaxed_in": "r²SCAN", "starting_structure": "a calculated one, made by putting other elements into a structure from the Materials Project or the Crystallography Open Database and relaxing it with the learned potential PET-OMat"}, "ground_state": {"method": "r²SCAN", "program": "dft", "energy_above_hull_meV_per_atom": 0, "magnetic_order": "none"}, "notes_on_the_results": {"notes": ["The plasma frequency is 4.34 eV in the ab plane and 3.25 along c, with a root mean square of 4.01. On their own k-mesh, these sums have 0.073 states per eV and atom at the Fermi level.", "The resistivity times λ is 24.9 × 10⁻¹⁶ Ω m² in the ab plane and 43.1 along c, with a harmonic mean of 29.0."]}, "run_times": {"this_property": ["r²SCAN single point with band energies (14 atoms, 294 k-points, bands at 60 k-points): 12 s on 4 vCPUs (AMD EPYC).", "r²SCAN single point with band energies, 4 runs (14 atoms, 294 k-points): from 6 s (bands at 354 k-points) to 10 s (bands at 320 k-points) on 16 vCPUs (AMD EPYC), summing to 32 s.", "BoltzTraP2, band interpolation and Boltzmann transport, 3 runs (14 atoms, 2 bands): from 5 s (60 irreducible k-points) to 8 s (147 irreducible k-points) on 4 vCPUs (AMD EPYC), summing to 19 s.", "Together these used 11 vCPU-minutes."]}}